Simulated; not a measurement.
{"formula": "Ba3In3Al", "space_group": "C2/m", "property": "electric field gradients and quadrupole couplings", "method": {"name": "r²SCAN", "program": "dft", "known_error": "In our tests on 74 crystals, 83 quadrupole couplings of various elements lay typically 10% from the measured ones, and within 25% four times in five, though small ones can be far off."}, "notes": ["The gradients are for atoms at rest. Vzz is the tensor's principal value of largest size. A coupling is the size of eQVzz/h, for the isotope's tabulated quadrupole moment Q (Stone, IAEA, INDC(NDS)-0833, 2021). A site's number counts its element's sites in the structure's order.", "Spin–orbit coupling is left out, which can move the gradients at and beside In. In our tests it moved some heavy elements' by next to nothing, and Bi's in Bi₂Se₃ by over half."], "caution": "Some of these results are doubtful; see the notes after them.", "structure": {"cell": {"a": 13.325, "b": 4.742, "c": 17.292, "beta": 109.36}, "sites": [["Ba", "4i", 0.0178, 0, 0.3936], ["Ba", "4i", 0.11, 0, 0.9203], ["Ba", "4i", 0.2437, 0, 0.2365], ["In", "4i", 0.3221, 0, 0.4598], ["In", "4i", 0.3988, 0, 0.9217], ["In", "4i", 0.4633, 0, 0.7628], ["Al", "4i", 0.2834, 0, 0.6141]], "relaxed_in": "r²SCAN", "starting_structure": "a calculated one from the Alexandria database"}, "values": {"sites": {"Ba1": {"Vzz_1e21_V_per_m2": 6.28, "asymmetry": 0.36, "isotope": "137Ba", "quadrupole_coupling_size_MHz": 35.8, "highest_NQR_line_MHz": 18.3}, "Ba2": {"Vzz_1e21_V_per_m2": 3.85, "asymmetry": 0.57, "isotope": "137Ba", "quadrupole_coupling_size_MHz": 22.0, "highest_NQR_line_MHz": 11.5}, "Ba3": {"Vzz_1e21_V_per_m2": -3.13, "asymmetry": 0.62, "isotope": "137Ba", "quadrupole_coupling_size_MHz": 17.9, "highest_NQR_line_MHz": 9.49}, "In1": {"Vzz_1e21_V_per_m2": 10.2, "asymmetry": 0.84, "isotope": "115In", "quadrupole_coupling_size_MHz": 191, "highest_NQR_line_MHz": 29.9}, "In2": {"Vzz_1e21_V_per_m2": 9.66, "asymmetry": 0.46, "isotope": "115In", "quadrupole_coupling_size_MHz": 180, "highest_NQR_line_MHz": 29.5}, "In3": {"Vzz_1e21_V_per_m2": 8.19, "asymmetry": 0.26, "isotope": "115In", "quadrupole_coupling_size_MHz": 153, "highest_NQR_line_MHz": 25.3}, "Al": {"Vzz_1e21_V_per_m2": 0.83, "asymmetry": 0.6, "Vzz_axis": "at 67° to its shortest bond (to In)", "isotope": "27Al", "quadrupole_coupling_size_MHz": 2.95, "highest_NQR_line_MHz": 0.834}}}, "ground_state": {"method": "r²SCAN", "program": "dft", "energy_above_hull_meV_per_atom": 28, "magnetic_order": "none"}, "notes_on_the_results": {"notes": ["By Löwdin's projections, Al's p orbital along the axis of Vzz holds 0.73 electrons, and the two across it 0.74 each on average. These counts move charge from anions to cations, so they compare only between sites with like neighbours, and to about 0.03 electron. In our tests an imbalance of under 0.2 electron followed the gradient poorly.", "At Ba1, Ba2, Ba3, In1, In2 and In3, a coarser mesh of k-points may change the gradient by up to a quarter, or by 0.04 × 10²¹ V/m² where it is small.", "Where the asymmetry is near 1, Vzz's sign and axis say little."]}, "run_times": {"this_property": ["r²SCAN single point with electric field gradients, 2 runs (14 atoms): 18 s (225 k-points) and 27 s (432 k-points) on 16 vCPUs (AMD EPYC).", "r²SCAN single point (14 atoms, 225 k-points): 36 s on 16 vCPUs (AMD EPYC).", "Together these used 22 vCPU-minutes."]}}